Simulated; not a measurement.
{"material": "amorphous Ta₀.₉Zr₀.₁O₂.₄₅ on 4H-SiC", "family": "amorphous insulators on GaN and silicon carbide", "design": {"channel": "4H-SiC", "host": "Ta", "guest": "Zr", "share": 0.1, "nitrogen": 0}, "what": "one periodic stack of amorphous Ta₀.₉Zr₀.₁O₂.₄₅ and 4H-SiC(0001), with two interfaces", "formula": "Ta24Zr3C120H24O78Si120", "method": "Quenched from the melt with the learned potential PET-MAD, and partly relaxed in r²SCAN with the channel's inner planes held. The barriers use this stack's line-up, HSE06 edges for the channel, and dielectric-dependent PBE0 edges for the vibrating glass. The channel is two mirrored halves, whose backs are capped with hydrogen and face each other across a gap.", "check_against_measurements": {"summary": "Barriers for holes were compared with 18 photoemission values from three groups, mostly of simple oxides on GaN. A change of insulator within one group's values was 0.63 eV off, against 1.03 eV for predicting no change, but among the metal oxides alone it was hardly better than predicting no change. Barriers for electrons failed the same check (1.6 eV off, no better than no change), and oxynitrides, the interface's own dipole and the other properties are unchecked.", "properties": {"barrier for holes": {"bar": "missed, with an error in a change of 0.63 eV, where 0.5 was allowed and predicting no change gives 1.03", "least_change_taken_as_resolved": "0.65 eV"}}, "failed": {"barrier for electrons": "an error in a change of 1.63 eV, against a bar of 0.50 and 1.60 for predicting no change"}}, "caveats": ["The hybrid's gaps of these glasses can miss those of real films by about 2 eV either way. Silica's is 9.9 eV against a measured 8.9 (Afanas'ev and Stesmans, 2000), and MgO's barriers on GaN are 2.3 eV for holes and 0.1 for electrons, against a measured 1.2 and 2.8 (Supardan and colleagues, 2019)."], "caution": "Some of these results are doubtful; see the notes after them.", "quench_ps": 13.8, "barriers_ev": {"electrons": -0.063, "holes": 2.551}, "r2scan_gap_at_one_k_point_ev": 2.361, "largest_force_left_ev_angstrom": 0.223, "structure_from_learned_potential": {"lattice_angstrom": [[9.228, 5.328, 0.0], [-9.228, 5.328, 0.0], [0.0, 0.0, 46.253]], "sites_fractional": [["Si", 0.9994, 0.5028, 0.591], ["Si", 0.1682, 0.8336, 0.5917], ["Si", 0.9995, 0.9978, 0.5923], ["Si", 0.1682, 0.334, 0.5948], ["Si", 0.3328, 0.667, 0.5933], ["Si", 0.3305, 0.1634, 0.5929], ["Si", 0.5021, 0.5022, 0.5962], ["Si", 0.6696, 0.8308, 0.5926], ["Si", 0.5018, 0.0016, 0.5909], ["Si", 0.6656, 0.3334, 0.5918], ["Si", 0.8317, 0.6653, 0.5908], ["Si", 0.8326, 0.1678, 0.5927], ["C", 0.1675, 0.6673, 0.5788], ["C", 0.3342, 0.9995, 0.5781], ["C", 0.1653, 0.1671, 0.5795], ["C", 0.3325, 0.5003, 0.5806], ["C", 0.5015, 0.8326, 0.5796], ["C", 0.4977, 0.3318, 0.5801], ["C", 0.6665, 0.6659, 0.5782], ["C", 0.8341, 0.0015, 0.5795], ["C", 0.6672, 0.167, 0.5784], ["C", 0.8321, 0.4995, 0.5778], ["C", 0.0014, 0.8328, 0.5783], ["C", 0.0012, 0.3342, 0.5797], ["Si", 0.1669, 0.6667, 0.538], ["Si", 0.3335, 0.0003, 0.5378], ["Si", 0.1665, 0.1673, 0.5385], ["Si", 0.3333, 0.4999, 0.5392], ["Si", 0.5002, 0.8325, 0.5384], ["Si", 0.4993, 0.3334, 0.5389], ["Si", 0.6659, 0.6661, 0.5381], ["Si", 0.8335, 0.0003, 0.5384], ["Si", 0.6667, 0.1667, 0.5378], ["Si", 0.8327, 0.4999, 0.5376], ["Si", 0.0003, 0.8334, 0.5378], ["Si", 0.0007, 0.3333, 0.5385], ["C", 0.1667, 0.5, 0.5246], ["C", 0.3333, 0.8333, 0.5246], ["C", 0.1667, 1.0, 0.5246], ["C", 0.3333, 0.3333, 0.5246], ["C", 0.5, 0.6667, 0.5246], ["C", 0.5, 0.1667, 0.5246], ["C", 0.6667, 0.5, 0.5246], ["C", 0.8333, 0.8333, 0.5246], ["C", 0.6667, 1.0, 0.5246], ["C", 0.8333, 0.3333, 0.5246], ["C", 0.0, 0.6667, 0.5246], ["C", 0.0, 0.1667, 0.5246], ["Si", 0.1667, 0.5, 0.4836], ["Si", 0.3333, 0.8333, 0.4836], ["Si", 0.1667, 1.0, 0.4836], ["Si", 0.3333, 0.3333, 0.4836], ["Si", 0.5, 0.6667, 0.4836], ["Si", 0.5, 0.1667, 0.4836], ["Si", 0.6667, 0.5, 0.4836], ["Si", 0.8333, 0.8333, 0.4836], ["Si", 0.6667, 1.0, 0.4836], ["Si", 0.8333, 0.3333, 0.4836], ["Si", 0.0, 0.6667, 0.4836], ["Si", 0.0, 0.1667, 0.4836], ["C", 0.1667, 0.6667, 0.47], ["C", 0.3333, 0.0, 0.47], ["C", 0.1667, 0.1667, 0.47], ["C", 0.3333, 0.5, 0.47], ["C", 0.5, 0.8333, 0.47], ["C", 0.5, 0.3333, 0.47], ["C", 0.6667, 0.6667, 0.47], ["C", 0.8333, 0.0, 0.47], ["C", 0.6667, 0.1667, 0.47], ["C", 0.8333, 0.5, 0.47], ["C", 0.0, 0.8333, 0.47], ["C", 0.0, 0.3333, 0.47], ["Si", 0.1667, 0.6667, 0.4292], ["Si", 0.3333, 0.0, 0.4292], ["Si", 0.1667, 0.1667, 0.4292], ["Si", 0.3333, 0.5, 0.4292], ["Si", 0.5, 0.8333, 0.4292], ["Si", 0.5, 0.3333, 0.4292], ["Si", 0.6667, 0.6667, 0.4292], ["Si", 0.8333, 0.0, 0.4292], ["Si", 0.6667, 0.1667, 0.4292], ["Si", 0.8333, 0.5, 0.4292], ["Si", 0.0, 0.8333, 0.4292], ["Si", 0.0, 0.3333, 0.4292], ["C", 1.0, 0.5, 0.4157], ["C", 0.1667, 0.8333, 0.4157], ["C", 0.0, 0.0, 0.4157], ["C", 0.1667, 0.3333, 0.4157], ["C", 0.3333, 0.6667, 0.4157], ["C", 0.3333, 0.1667, 0.4157], ["C", 0.5, 0.5, 0.4157], ["C", 0.6667, 0.8333, 0.4157], ["C", 0.5, 1.0, 0.4157], ["C", 0.6667, 0.3333, 0.4157], ["C", 0.8333, 0.6667, 0.4157], ["C", 0.8333, 0.1667, 0.4157], ["Si", 1.0, 0.5, 0.3747], ["Si", 0.1667, 0.8333, 0.3747], ["Si", 0.0, 0.0, 0.3747], ["Si", 0.1667, 0.3333, 0.3747], ["Si", 0.3333, 0.6667, 0.3747], ["Si", 0.3333, 0.1667, 0.3747], ["Si", 0.5, 0.5, 0.3747], ["Si", 0.6667, 0.8333, 0.3747], ["Si", 0.5, 1.0, 0.3747], ["Si", 0.6667, 0.3333, 0.3747], ["Si", 0.8333, 0.6667, 0.3747], ["Si", 0.8333, 0.1667, 0.3747], ["C", 0.1667, 0.6667, 0.3611], ["C", 0.3333, 0.0, 0.3611], ["C", 0.1667, 0.1667, 0.3611], ["C", 0.3333, 0.5, 0.3611], ["C", 0.5, 0.8333, 0.3611], ["C", 0.5, 0.3333, 0.3611], ["C", 0.6667, 0.6667, 0.3611], ["C", 0.8333, 0.0, 0.3611], ["C", 0.6667, 0.1667, 0.3611], ["C", 0.8333, 0.5, 0.3611], ["C", 0.0, 0.8333, 0.3611], ["C", 0.0, 0.3333, 0.3611], ["H", 0.1667, 0.6667, 0.338], ["H", 0.3333, 0.0, 0.338], ["H", 0.1667, 0.1667, 0.338], ["H", 0.3333, 0.5, 0.338], ["H", 0.5, 0.8333, 0.338], ["H", 0.5, 0.3333, 0.338], ["H", 0.6667, 0.6667, 0.338], ["H", 0.8333, 0.0, 0.338], ["H", 0.6667, 0.1667, 0.338], ["H", 0.8333, 0.5, 0.338], ["H", 0.0, 0.8333, 0.338], ["H", 0.0, 0.3333, 0.338], ["Si", 0.9995, 0.5032, 0.0005], ["Si", 0.1708, 0.8368, 0.0015], ["Si", 0.0039, 0.0053, 0.0003], ["Si", 0.1649, 0.3375, 0.0007], ["Si", 0.3358, 0.6669, 0.9983], ["Si", 0.337, 0.1768, 0.9994], ["Si", 0.5035, 0.5069, 0.0016], ["Si", 0.6654, 0.8446, 0.9965], ["Si", 0.5002, 0.0053, 0.9998], ["Si", 0.6667, 0.3394, 0.0006], ["Si", 0.8369, 0.6775, 0.0001], ["Si", 0.8359, 0.1757, 0.9989], ["C", 0.1695, 0.6692, 0.0131], ["C", 0.3343, 0.007, 0.0132], ["C", 0.1684, 0.1714, 0.0135], ["C", 0.3337, 0.5024, 0.0138], ["C", 0.4987, 0.8366, 0.0129], ["C", 0.5014, 0.3383, 0.0147], ["C", 0.6699, 0.6777, 0.0127], ["C", 0.8357, 0.0063, 0.0118], ["C", 0.6683, 0.172, 0.0132], ["C", 0.8339, 0.5073, 0.0133], ["C", 0.0043, 0.8395, 0.0143], ["C", 0.0, 0.3379, 0.0145], ["Si", 0.1677, 0.6669, 0.0542], ["Si", 0.3336, 0.0015, 0.0542], ["Si", 0.167, 0.1674, 0.0544], ["Si", 0.3332, 0.5006, 0.0544], ["Si", 0.4998, 0.8334, 0.0537], ["Si", 0.5, 0.3337, 0.0548], ["Si", 0.6674, 0.6694, 0.0539], ["Si", 0.8333, 0.0009, 0.0535], ["Si", 0.6672, 0.1675, 0.0541], ["Si", 0.8332, 0.5012, 0.0543], ["Si", 0.0006, 0.8344, 0.0547], ["Si", 0.9997, 0.3337, 0.0546], ["C", 0.1667, 0.5, 0.0679], ["C", 0.3333, 0.8333, 0.0679], ["C", 0.1667, 1.0, 0.0679], ["C", 0.3333, 0.3333, 0.0679], ["C", 0.5, 0.6667, 0.0679], ["C", 0.5, 0.1667, 0.0679], ["C", 0.6667, 0.5, 0.0679], ["C", 0.8333, 0.8333, 0.0679], ["C", 0.6667, 1.0, 0.0679], ["C", 0.8333, 0.3333, 0.0679], ["C", 0.0, 0.6667, 0.0679], ["C", 0.0, 0.1667, 0.0679], ["Si", 0.1667, 0.5, 0.1089], ["Si", 0.3333, 0.8333, 0.1089], ["Si", 0.1667, 1.0, 0.1089], ["Si", 0.3333, 0.3333, 0.1089], ["Si", 0.5, 0.6667, 0.1089], ["Si", 0.5, 0.1667, 0.1089], ["Si", 0.6667, 0.5, 0.1089], ["Si", 0.8333, 0.8333, 0.1089], ["Si", 0.6667, 1.0, 0.1089], ["Si", 0.8333, 0.3333, 0.1089], ["Si", 0.0, 0.6667, 0.1089], ["Si", 0.0, 0.1667, 0.1089], ["C", 0.1667, 0.6667, 0.1225], ["C", 0.3333, 0.0, 0.1225], ["C", 0.1667, 0.1667, 0.1225], ["C", 0.3333, 0.5, 0.1225], ["C", 0.5, 0.8333, 0.1225], ["C", 0.5, 0.3333, 0.1225], ["C", 0.6667, 0.6667, 0.1225], ["C", 0.8333, 0.0, 0.1225], ["C", 0.6667, 0.1667, 0.1225], ["C", 0.8333, 0.5, 0.1225], ["C", 0.0, 0.8333, 0.1225], ["C", 0.0, 0.3333, 0.1225], ["Si", 0.1667, 0.6667, 0.1633], ["Si", 0.3333, 0.0, 0.1633], ["Si", 0.1667, 0.1667, 0.1633], ["Si", 0.3333, 0.5, 0.1633], ["Si", 0.5, 0.8333, 0.1633], ["Si", 0.5, 0.3333, 0.1633], ["Si", 0.6667, 0.6667, 0.1633], ["Si", 0.8333, 0.0, 0.1633], ["Si", 0.6667, 0.1667, 0.1633], ["Si", 0.8333, 0.5, 0.1633], ["Si", 0.0, 0.8333, 0.1633], ["Si", 0.0, 0.3333, 0.1633], ["C", 1.0, 0.5, 0.1768], ["C", 0.1667, 0.8333, 0.1768], ["C", 0.0, 0.0, 0.1768], ["C", 0.1667, 0.3333, 0.1768], ["C", 0.3333, 0.6667, 0.1768], ["C", 0.3333, 0.1667, 0.1768], ["C", 0.5, 0.5, 0.1768], ["C", 0.6667, 0.8333, 0.1768], ["C", 0.5, 1.0, 0.1768], ["C", 0.6667, 0.3333, 0.1768], ["C", 0.8333, 0.6667, 0.1768], ["C", 0.8333, 0.1667, 0.1768], ["Si", 1.0, 0.5, 0.2177], ["Si", 0.1667, 0.8333, 0.2177], ["Si", 0.0, 0.0, 0.2177], ["Si", 0.1667, 0.3333, 0.2177], ["Si", 0.3333, 0.6667, 0.2177], ["Si", 0.3333, 0.1667, 0.2177], ["Si", 0.5, 0.5, 0.2177], ["Si", 0.6667, 0.8333, 0.2177], ["Si", 0.5, 1.0, 0.2177], ["Si", 0.6667, 0.3333, 0.2177], ["Si", 0.8333, 0.6667, 0.2177], ["Si", 0.8333, 0.1667, 0.2177], ["C", 0.1667, 0.6667, 0.2314], ["C", 0.3333, 0.0, 0.2314], ["C", 0.1667, 0.1667, 0.2314], ["C", 0.3333, 0.5, 0.2314], ["C", 0.5, 0.8333, 0.2314], ["C", 0.5, 0.3333, 0.2314], ["C", 0.6667, 0.6667, 0.2314], ["C", 0.8333, 0.0, 0.2314], ["C", 0.6667, 0.1667, 0.2314], ["C", 0.8333, 0.5, 0.2314], ["C", 0.0, 0.8333, 0.2314], ["C", 0.0, 0.3333, 0.2314], ["H", 0.1667, 0.6667, 0.2545], ["H", 0.3333, 0.0, 0.2545], ["H", 0.1667, 0.1667, 0.2545], ["H", 0.3333, 0.5, 0.2545], ["H", 0.5, 0.8333, 0.2545], ["H", 0.5, 0.3333, 0.2545], ["H", 0.6667, 0.6667, 0.2545], ["H", 0.8333, 0.0, 0.2545], ["H", 0.6667, 0.1667, 0.2545], ["H", 0.8333, 0.5, 0.2545], ["H", 0.0, 0.8333, 0.2545], ["H", 0.0, 0.3333, 0.2545], ["Ta", 0.1421, 0.9985, 0.7712], ["O", 0.8342, 0.6713, 0.6262], ["O", 0.5463, 0.376, 0.7146], ["O", 0.1824, 0.8416, 0.6274], ["O", 0.2578, 0.9031, 0.7891], ["Ta", 0.8005, 0.7811, 0.6538], ["O", 0.2114, 0.7146, 0.8281], ["O", 0.9891, 0.4912, 0.9657], ["O", 0.3474, 0.4816, 0.6847], ["Ta", 0.8492, 0.3508, 0.6488], ["O", 0.5137, 0.2398, 0.9097], ["O", 0.2344, 0.4304, 0.8196], ["O", 0.7838, 0.9348, 0.6792], ["O", 0.1506, 0.0066, 0.9164], ["O", 0.6879, 0.5453, 0.7586], ["O", 0.7337, 0.7579, 0.8736], ["O", 0.3228, 0.1437, 0.7536], ["O", 0.1404, 0.5176, 0.9205], ["O", 0.0515, 0.9366, 0.8081], ["O", 0.0879, 0.2626, 0.7136], ["O", 0.6205, 0.093, 0.7074], ["O", 0.1724, 0.1521, 0.6749], ["O", 0.3016, 0.1313, 0.6274], ["Ta", 0.9735, 0.2171, 0.7466], ["O", 0.6767, 0.0875, 0.9024], ["O", 0.1468, 0.3276, 0.9655], ["O", 0.5531, 0.0143, 0.8018], ["O", 0.9876, 0.5058, 0.6268], ["O", 0.9556, 0.7097, 0.9107], ["Ta", 0.7456, 0.1186, 0.8164], ["Zr", 0.3438, 0.4045, 0.8534], ["Ta", 0.5305, 0.3771, 0.9396], ["O", 0.3436, 0.2019, 0.9638], ["Ta", 0.0869, 0.7967, 0.8292], ["O", 0.3511, 0.3839, 0.9249], ["Zr", 0.1646, 0.1921, 0.9346], ["O", 0.8712, 0.32, 0.7326], ["O", 0.1683, 0.331, 0.6308], ["Ta", 0.8356, 0.7015, 0.7763], ["O", 0.488, 0.7869, 0.8342], ["Ta", 0.0305, 0.8392, 0.9418], ["O", 0.4987, 0.9993, 0.6272], ["Ta", 0.6609, 0.9252, 0.7067], ["O", 0.4767, 0.742, 0.9127], ["O", 0.9959, 0.9761, 0.6276], ["Ta", 0.3308, 0.5621, 0.9238], ["O", 0.9824, 0.8456, 0.6726], ["Ta", 0.4817, 0.3347, 0.7576], ["O", 0.3752, 0.9454, 0.9096], ["Ta", 0.7906, 0.6214, 0.8854], ["Ta", 0.6789, 0.2435, 0.8821], ["O", 0.8349, 0.3651, 0.9109], ["O", 0.0034, 0.3525, 0.6717], ["O", 0.2984, 0.2219, 0.8736], ["O", 0.7334, 0.7593, 0.8008], ["Ta", 0.6474, 0.76, 0.8375], ["Ta", 0.1592, 0.9914, 0.6546], ["O", 0.6528, 0.3474, 0.9653], ["Ta", 0.3022, 0.4776, 0.7821], ["O", 0.8646, 0.7115, 0.965], ["O", 0.408, 0.3691, 0.7922], ["Ta", 0.6951, 0.2822, 0.7188], ["Zr", 0.5517, 0.9364, 0.9313], ["O", 0.4958, 0.0114, 0.9652], ["O", 0.9334, 0.6952, 0.8535], ["O", 0.829, 0.1842, 0.6284], ["O", 0.166, 0.83, 0.9651], ["O", 0.9432, 0.6484, 0.7979], ["O", 0.0193, 0.2248, 0.9163], ["O", 0.1303, 0.4046, 0.7638], ["O", 0.766, 0.3817, 0.683], ["O", 0.7074, 0.4368, 0.8698], ["O", 0.5003, 0.1221, 0.8609], ["O", 0.6775, 0.6342, 0.6806], ["O", 0.3186, 0.5139, 0.8821], ["O", 0.4834, 0.8433, 0.6808], ["O", 0.2845, 0.9411, 0.6757], ["O", 0.7753, 0.9802, 0.833], ["O", 0.783, 0.2479, 0.847], ["O", 0.5119, 0.5139, 0.6298], ["Ta", 0.9634, 0.3516, 0.9357], ["O", 0.9883, 0.8413, 0.7511], ["O", 0.3387, 0.6488, 0.9633], ["Ta", 0.3368, 0.0614, 0.8856], ["O", 0.8703, 0.2013, 0.7864], ["O", 0.6884, 0.3344, 0.6267], ["O", 0.803, 0.0324, 0.7357], ["Ta", 0.377, 0.8255, 0.8047], ["Ta", 0.3706, 0.8563, 0.652], ["O", 0.3261, 0.6899, 0.6289], ["O", 0.2057, 0.9321, 0.8571], ["O", 0.6906, 0.8324, 0.6277], ["Ta", 0.1626, 0.323, 0.6728], ["O", 0.6578, 0.5405, 0.9175], ["O", 0.6166, 0.2683, 0.7577], ["O", 0.4078, 0.4697, 0.7438], ["O", 0.5409, 0.5568, 0.8389], ["O", 0.5815, 0.7333, 0.7219], ["Ta", 0.5174, 0.5423, 0.7058], ["O", 0.0693, 0.123, 0.7667], ["O", 0.8428, 0.1978, 0.9637], ["O", 0.0236, 0.0046, 0.9637], ["O", 0.5132, 0.5076, 0.9668], ["O", 0.6577, 0.8694, 0.9621], ["O", 0.3772, 0.6855, 0.78]]}, "structure_after_r2scan": {"lattice_angstrom": [[9.228, 5.328, 0.0], [-9.228, 5.328, 0.0], [0.0, 0.0, 46.253]], "sites_fractional": [["Si", 0.9988, 0.4991, 0.5915], ["Si", 0.1666, 0.8304, 0.5906], ["Si", 0.0005, 0.9977, 0.5906], ["Si", 0.1688, 0.3298, 0.5951], ["Si", 0.3316, 0.6657, 0.5933], ["Si", 0.3265, 0.1574, 0.5948], ["Si", 0.5107, 0.5075, 0.596], ["Si", 0.6706, 0.831, 0.5916], ["Si", 0.4996, 0.9983, 0.5917], ["Si", 0.6668, 0.3319, 0.5923], ["Si", 0.8348, 0.6644, 0.5892], ["Si", 0.8324, 0.1651, 0.5923], ["C", 0.1661, 0.6636, 0.5786], ["C", 0.3341, 0.9979, 0.5784], ["C", 0.1673, 0.1667, 0.5791], ["C", 0.3361, 0.4995, 0.582], ["C", 0.5009, 0.8312, 0.5797], ["C", 0.4975, 0.3314, 0.582], ["C", 0.6687, 0.6663, 0.5773], ["C", 0.8339, 0.0007, 0.5788], ["C", 0.6658, 0.1645, 0.5789], ["C", 0.8328, 0.4965, 0.5777], ["C", 0.0019, 0.8319, 0.5773], ["C", 0.0023, 0.3321, 0.5801], ["Si", 0.1664, 0.6658, 0.5378], ["Si", 0.3336, 0.0001, 0.538], ["Si", 0.1673, 0.1674, 0.5384], ["Si", 0.334, 0.4996, 0.5394], ["Si", 0.4999, 0.8326, 0.5383], ["Si", 0.4989, 0.333, 0.5394], ["Si", 0.6663, 0.6662, 0.5375], ["Si", 0.8333, 0.0004, 0.5379], ["Si", 0.6661, 0.166, 0.538], ["Si", 0.833, 0.499, 0.5375], ["Si", 0.0006, 0.8332, 0.5373], ["Si", 0.0009, 0.3329, 0.5386], ["C", 0.1667, 0.5, 0.5246], ["C", 0.3333, 0.8333, 0.5246], ["C", 0.1667, 1.0, 0.5246], ["C", 0.3333, 0.3333, 0.5246], ["C", 0.5, 0.6667, 0.5246], ["C", 0.5, 0.1667, 0.5246], ["C", 0.6667, 0.5, 0.5246], ["C", 0.8333, 0.8333, 0.5246], ["C", 0.6667, 1.0, 0.5246], ["C", 0.8333, 0.3333, 0.5246], ["C", 0.0, 0.6667, 0.5246], ["C", 0.0, 0.1667, 0.5246], ["Si", 0.1667, 0.5, 0.4836], ["Si", 0.3333, 0.8333, 0.4836], ["Si", 0.1667, 1.0, 0.4836], ["Si", 0.3333, 0.3333, 0.4836], ["Si", 0.5, 0.6667, 0.4836], ["Si", 0.5, 0.1667, 0.4836], ["Si", 0.6667, 0.5, 0.4836], ["Si", 0.8333, 0.8333, 0.4836], ["Si", 0.6667, 1.0, 0.4836], ["Si", 0.8333, 0.3333, 0.4836], ["Si", 0.0, 0.6667, 0.4836], ["Si", 0.0, 0.1667, 0.4836], ["C", 0.1667, 0.6667, 0.47], ["C", 0.3333, 0.0, 0.47], ["C", 0.1667, 0.1667, 0.47], ["C", 0.3333, 0.5, 0.47], ["C", 0.5, 0.8333, 0.47], ["C", 0.5, 0.3333, 0.47], ["C", 0.6667, 0.6667, 0.47], ["C", 0.8333, 0.0, 0.47], ["C", 0.6667, 0.1667, 0.47], ["C", 0.8333, 0.5, 0.47], ["C", 0.0, 0.8333, 0.47], ["C", 0.0, 0.3333, 0.47], ["Si", 0.1667, 0.6667, 0.4292], ["Si", 0.3333, 0.0, 0.4292], ["Si", 0.1667, 0.1667, 0.4292], ["Si", 0.3333, 0.5, 0.4292], ["Si", 0.5, 0.8333, 0.4292], ["Si", 0.5, 0.3333, 0.4292], ["Si", 0.6667, 0.6667, 0.4292], ["Si", 0.8333, 0.0, 0.4292], ["Si", 0.6667, 0.1667, 0.4292], ["Si", 0.8333, 0.5, 0.4292], ["Si", 0.0, 0.8333, 0.4292], ["Si", 0.0, 0.3333, 0.4292], ["C", 1.0, 0.5, 0.4157], ["C", 0.1667, 0.8333, 0.4157], ["C", 0.0, 0.0, 0.4157], ["C", 0.1667, 0.3333, 0.4157], ["C", 0.3333, 0.6667, 0.4157], ["C", 0.3333, 0.1667, 0.4157], ["C", 0.5, 0.5, 0.4157], ["C", 0.6667, 0.8333, 0.4157], ["C", 0.5, 1.0, 0.4157], ["C", 0.6667, 0.3333, 0.4157], ["C", 0.8333, 0.6667, 0.4157], ["C", 0.8333, 0.1667, 0.4157], ["Si", 1.0, 0.5, 0.3747], ["Si", 0.1667, 0.8333, 0.3747], ["Si", 0.0, 0.0, 0.3747], ["Si", 0.1667, 0.3333, 0.3747], ["Si", 0.3333, 0.6667, 0.3747], ["Si", 0.3333, 0.1667, 0.3747], ["Si", 0.5, 0.5, 0.3747], ["Si", 0.6667, 0.8333, 0.3747], ["Si", 0.5, 1.0, 0.3747], ["Si", 0.6667, 0.3333, 0.3747], ["Si", 0.8333, 0.6667, 0.3747], ["Si", 0.8333, 0.1667, 0.3747], ["C", 0.1667, 0.6667, 0.3611], ["C", 0.3333, 0.0, 0.3611], ["C", 0.1667, 0.1667, 0.3611], ["C", 0.3333, 0.5, 0.3611], ["C", 0.5, 0.8333, 0.3611], ["C", 0.5, 0.3333, 0.3611], ["C", 0.6667, 0.6667, 0.3611], ["C", 0.8333, 0.0, 0.3611], ["C", 0.6667, 0.1667, 0.3611], ["C", 0.8333, 0.5, 0.3611], ["C", 0.0, 0.8333, 0.3611], ["C", 0.0, 0.3333, 0.3611], ["H", 0.1667, 0.6667, 0.338], ["H", 0.3333, 0.0, 0.338], ["H", 0.1667, 0.1667, 0.338], ["H", 0.3333, 0.5, 0.338], ["H", 0.5, 0.8333, 0.338], ["H", 0.5, 0.3333, 0.338], ["H", 0.6667, 0.6667, 0.338], ["H", 0.8333, 0.0, 0.338], ["H", 0.6667, 0.1667, 0.338], ["H", 0.8333, 0.5, 0.338], ["H", 0.0, 0.8333, 0.338], ["H", 0.0, 0.3333, 0.338], ["Si", 0.9967, 0.4984, 0.0004], ["Si", 0.1679, 0.8319, 0.0021], ["Si", 0.0008, 0.9994, 0.0004], ["Si", 0.1649, 0.3347, 0.0003], ["Si", 0.3348, 0.6672, 0.9991], ["Si", 0.3336, 0.1698, 0.0], ["Si", 0.4971, 0.502, 0.9996], ["Si", 0.664, 0.8396, 0.9977], ["Si", 0.4987, 0.0013, 0.0003], ["Si", 0.6648, 0.3352, 0.0013], ["Si", 0.8329, 0.6712, 0.0007], ["Si", 0.8351, 0.1712, 0.9993], ["C", 0.1666, 0.665, 0.0133], ["C", 0.3323, 0.0022, 0.0135], ["C", 0.1659, 0.1676, 0.0132], ["C", 0.3318, 0.5006, 0.0135], ["C", 0.4982, 0.8344, 0.0137], ["C", 0.4985, 0.3357, 0.014], ["C", 0.6648, 0.6704, 0.0121], ["C", 0.8344, 0.0022, 0.0122], ["C", 0.6672, 0.1686, 0.0133], ["C", 0.832, 0.503, 0.0136], ["C", 0.0012, 0.8347, 0.0145], ["C", 1.0, 0.3346, 0.0142], ["Si", 0.167, 0.6659, 0.0543], ["Si", 0.3332, 0.0005, 0.0545], ["Si", 0.1664, 0.1667, 0.0543], ["Si", 0.333, 0.5002, 0.0542], ["Si", 0.4997, 0.8331, 0.0541], ["Si", 0.4994, 0.3338, 0.0546], ["Si", 0.6659, 0.6674, 0.0537], ["Si", 0.8333, 0.0003, 0.0538], ["Si", 0.667, 0.1668, 0.0542], ["Si", 0.833, 0.5005, 0.0545], ["Si", 0.0001, 0.8336, 0.0549], ["Si", 0.0, 0.3333, 0.0545], ["C", 0.1667, 0.5, 0.0679], ["C", 0.3333, 0.8333, 0.0679], ["C", 0.1667, 1.0, 0.0679], ["C", 0.3333, 0.3333, 0.0679], ["C", 0.5, 0.6667, 0.0679], ["C", 0.5, 0.1667, 0.0679], ["C", 0.6667, 0.5, 0.0679], ["C", 0.8333, 0.8333, 0.0679], ["C", 0.6667, 1.0, 0.0679], ["C", 0.8333, 0.3333, 0.0679], ["C", 0.0, 0.6667, 0.0679], ["C", 0.0, 0.1667, 0.0679], ["Si", 0.1667, 0.5, 0.1089], ["Si", 0.3333, 0.8333, 0.1089], ["Si", 0.1667, 1.0, 0.1089], ["Si", 0.3333, 0.3333, 0.1089], ["Si", 0.5, 0.6667, 0.1089], ["Si", 0.5, 0.1667, 0.1089], ["Si", 0.6667, 0.5, 0.1089], ["Si", 0.8333, 0.8333, 0.1089], ["Si", 0.6667, 1.0, 0.1089], ["Si", 0.8333, 0.3333, 0.1089], ["Si", 0.0, 0.6667, 0.1089], ["Si", 0.0, 0.1667, 0.1089], ["C", 0.1667, 0.6667, 0.1225], ["C", 0.3333, 0.0, 0.1225], ["C", 0.1667, 0.1667, 0.1225], ["C", 0.3333, 0.5, 0.1225], ["C", 0.5, 0.8333, 0.1225], ["C", 0.5, 0.3333, 0.1225], ["C", 0.6667, 0.6667, 0.1225], ["C", 0.8333, 0.0, 0.1225], ["C", 0.6667, 0.1667, 0.1225], ["C", 0.8333, 0.5, 0.1225], ["C", 0.0, 0.8333, 0.1225], ["C", 0.0, 0.3333, 0.1225], ["Si", 0.1667, 0.6667, 0.1633], ["Si", 0.3333, 0.0, 0.1633], ["Si", 0.1667, 0.1667, 0.1633], ["Si", 0.3333, 0.5, 0.1633], ["Si", 0.5, 0.8333, 0.1633], ["Si", 0.5, 0.3333, 0.1633], ["Si", 0.6667, 0.6667, 0.1633], ["Si", 0.8333, 0.0, 0.1633], ["Si", 0.6667, 0.1667, 0.1633], ["Si", 0.8333, 0.5, 0.1633], ["Si", 0.0, 0.8333, 0.1633], ["Si", 0.0, 0.3333, 0.1633], ["C", 1.0, 0.5, 0.1768], ["C", 0.1667, 0.8333, 0.1768], ["C", 0.0, 0.0, 0.1768], ["C", 0.1667, 0.3333, 0.1768], ["C", 0.3333, 0.6667, 0.1768], ["C", 0.3333, 0.1667, 0.1768], ["C", 0.5, 0.5, 0.1768], ["C", 0.6667, 0.8333, 0.1768], ["C", 0.5, 1.0, 0.1768], ["C", 0.6667, 0.3333, 0.1768], ["C", 0.8333, 0.6667, 0.1768], ["C", 0.8333, 0.1667, 0.1768], ["Si", 1.0, 0.5, 0.2177], ["Si", 0.1667, 0.8333, 0.2177], ["Si", 0.0, 0.0, 0.2177], ["Si", 0.1667, 0.3333, 0.2177], ["Si", 0.3333, 0.6667, 0.2177], ["Si", 0.3333, 0.1667, 0.2177], ["Si", 0.5, 0.5, 0.2177], ["Si", 0.6667, 0.8333, 0.2177], ["Si", 0.5, 1.0, 0.2177], ["Si", 0.6667, 0.3333, 0.2177], ["Si", 0.8333, 0.6667, 0.2177], ["Si", 0.8333, 0.1667, 0.2177], ["C", 0.1667, 0.6667, 0.2314], ["C", 0.3333, 0.0, 0.2314], ["C", 0.1667, 0.1667, 0.2314], ["C", 0.3333, 0.5, 0.2314], ["C", 0.5, 0.8333, 0.2314], ["C", 0.5, 0.3333, 0.2314], ["C", 0.6667, 0.6667, 0.2314], ["C", 0.8333, 0.0, 0.2314], ["C", 0.6667, 0.1667, 0.2314], ["C", 0.8333, 0.5, 0.2314], ["C", 0.0, 0.8333, 0.2314], ["C", 0.0, 0.3333, 0.2314], ["H", 0.1667, 0.6667, 0.2545], ["H", 0.3333, 0.0, 0.2545], ["H", 0.1667, 0.1667, 0.2545], ["H", 0.3333, 0.5, 0.2545], ["H", 0.5, 0.8333, 0.2545], ["H", 0.5, 0.3333, 0.2545], ["H", 0.6667, 0.6667, 0.2545], ["H", 0.8333, 0.0, 0.2545], ["H", 0.6667, 0.1667, 0.2545], ["H", 0.8333, 0.5, 0.2545], ["H", 0.0, 0.8333, 0.2545], ["H", 0.0, 0.3333, 0.2545], ["Ta", 0.1215, 0.9387, 0.7724], ["O", 0.8346, 0.6589, 0.6243], ["O", 0.5272, 0.3236, 0.7176], ["O", 0.1707, 0.8277, 0.6264], ["O", 0.2403, 0.8439, 0.7924], ["Ta", 0.7367, 0.7116, 0.6513], ["O", 0.2085, 0.665, 0.8322], ["O", 0.9814, 0.4817, 0.9656], ["O", 0.3376, 0.4408, 0.6866], ["Ta", 0.8454, 0.3377, 0.6493], ["O", 0.502, 0.2043, 0.9113], ["O", 0.2228, 0.3827, 0.8234], ["O", 0.7359, 0.8641, 0.6797], ["O", 0.1374, 0.9804, 0.9166], ["O", 0.6805, 0.4948, 0.7601], ["O", 0.7479, 0.7131, 0.8733], ["O", 0.3072, 0.0875, 0.7566], ["O", 0.1481, 0.5017, 0.9239], ["O", 0.0229, 0.8665, 0.8081], ["O", 0.0712, 0.228, 0.7145], ["O", 0.6082, 0.0588, 0.7093], ["O", 0.1426, 0.1175, 0.6755], ["O", 0.2923, 0.1181, 0.6288], ["Ta", 0.9561, 0.1671, 0.747], ["O", 0.6604, 0.0528, 0.9059], ["O", 0.1589, 0.3294, 0.9644], ["O", 0.5416, 0.9637, 0.8034], ["O", 0.9862, 0.4941, 0.6276], ["O", 0.9551, 0.6759, 0.9134], ["Ta", 0.7336, 0.0678, 0.818], ["Zr", 0.3236, 0.3698, 0.8598], ["Ta", 0.5168, 0.3421, 0.9394], ["O", 0.3377, 0.1849, 0.9642], ["Ta", 0.0798, 0.7399, 0.8307], ["O", 0.3442, 0.3474, 0.9224], ["Zr", 0.1523, 0.1669, 0.9345], ["O", 0.8601, 0.2786, 0.7354], ["O", 0.1711, 0.3217, 0.6313], ["Ta", 0.8292, 0.6447, 0.7791], ["O", 0.4823, 0.741, 0.8364], ["Ta", 0.0212, 0.8159, 0.9426], ["O", 0.4899, 0.9903, 0.6283], ["Ta", 0.6289, 0.8765, 0.7077], ["O", 0.4848, 0.7045, 0.9158], ["O", 0.0009, 0.9829, 0.6252], ["Ta", 0.3368, 0.5338, 0.9299], ["O", 0.9409, 0.8091, 0.6676], ["Ta", 0.4655, 0.2777, 0.7601], ["O", 0.3539, 0.904, 0.9107], ["Ta", 0.7916, 0.5718, 0.8876], ["Ta", 0.6674, 0.2028, 0.8834], ["O", 0.8326, 0.3463, 0.9096], ["O", 0.9988, 0.3354, 0.6727], ["O", 0.277, 0.1772, 0.8758], ["O", 0.7183, 0.6941, 0.8037], ["Ta", 0.6411, 0.7092, 0.8397], ["Ta", 0.1221, 0.9575, 0.6533], ["O", 0.6491, 0.3389, 0.966], ["Ta", 0.2903, 0.4245, 0.7858], ["O", 0.8539, 0.6977, 0.9654], ["O", 0.3982, 0.3191, 0.7949], ["Ta", 0.6859, 0.2459, 0.7208], ["Zr", 0.5291, 0.8967, 0.9343], ["O", 0.4928, 0.0016, 0.9656], ["O", 0.9387, 0.629, 0.8566], ["O", 0.8265, 0.1758, 0.6283], ["O", 0.1618, 0.8194, 0.9658], ["O", 0.9306, 0.5842, 0.8005], ["O", 0.0131, 0.2078, 0.9166], ["O", 0.1181, 0.3404, 0.7678], ["O", 0.7577, 0.3469, 0.685], ["O", 0.6885, 0.3908, 0.8701], ["O", 0.4862, 0.0821, 0.8629], ["O", 0.6518, 0.5753, 0.6836], ["O", 0.3078, 0.4921, 0.8865], ["O", 0.4567, 0.8182, 0.6821], ["O", 0.2541, 0.9125, 0.6756], ["O", 0.7639, 0.9287, 0.834], ["O", 0.7683, 0.1949, 0.8491], ["O", 0.5514, 0.5457, 0.6301], ["Ta", 0.9647, 0.3426, 0.936], ["O", 0.9792, 0.776, 0.7521], ["O", 0.3453, 0.6639, 0.9637], ["Ta", 0.3181, 0.0199, 0.8861], ["O", 0.8551, 0.1451, 0.7875], ["O", 0.6897, 0.3322, 0.6274], ["O", 0.7864, 0.9884, 0.7343], ["Ta", 0.3689, 0.7731, 0.8074], ["Ta", 0.3548, 0.8449, 0.6522], ["O", 0.3211, 0.6824, 0.6289], ["O", 0.1906, 0.8899, 0.8572], ["O", 0.6878, 0.8268, 0.6268], ["Ta", 0.1496, 0.2949, 0.673], ["O", 0.6515, 0.506, 0.9181], ["O", 0.6046, 0.2194, 0.7604], ["O", 0.3941, 0.4181, 0.7474], ["O", 0.5211, 0.5095, 0.8436], ["O", 0.549, 0.6861, 0.7238], ["Ta", 0.4989, 0.4952, 0.7099], ["O", 0.0423, 0.0544, 0.7651], ["O", 0.8479, 0.191, 0.9641], ["O", 0.0181, 0.9908, 0.964], ["O", 0.4832, 0.4922, 0.9639], ["O", 0.6565, 0.8593, 0.9632], ["O", 0.3623, 0.6323, 0.7823]]}, "definitions": "The barrier for holes is the channel's valence edge less the insulator's, and that for electrons is the insulator's conduction edge less the channel's. By our own rule, the glass's valence edge passes over one filled level for every 20 anions, which in oxides usually puts it 0.2 to 0.7 eV under the highest, and with nitrogen can put it further. Its conduction edge passes over up to as many empty levels that are spread over fewer than ten atoms.", "notes_on_the_results": {"known_limit": "Against 12 measured cases on GaN and SiC, ten of this method's conduction edges were within about 0.8 eV, as often high as low. MgO's was about 3 eV too low, and that of an oxide of Al and Ti 1.5 eV too high. So a change in the barrier for electrons between insulators was no better than predicting none. "}, "run_times": ["r²SCAN and HSE06 on the channel's crystal (8 atoms): 8 s on 16 vCPUs (Intel Xeon).", "melt, quench and vibrations of the glass with PET-MAD, 6 runs (100 atoms): 765 to 1,054 s each on 4 vCPUs (Intel Xeon).", "r²SCAN relaxation of the glass in the DFT code, 6 runs (100 atoms): 142 to 385 s each on 16 vCPUs (AMD EPYC, Intel Xeon).", "levels of the glass in the DFT code, once with HSE06 and twice with dielectric-dependent PBE0, 6 runs (100 atoms): 244 to 753 s each on 16 vCPUs (AMD EPYC, Intel Xeon).", "melt and quench of the insulator on the channel with PET-MAD, 10 runs (273 atoms): 821 to 1,779 s each on 16 vCPUs (AMD EPYC, Intel Xeon).", "r²SCAN relaxation of the stack in the DFT code, 10 runs (369 atoms): 221 to 533 s each on 16 vCPUs (AMD EPYC, Intel Xeon)."]}